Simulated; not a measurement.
{"formula": "Hf2ZrIr3", "space_group": "Cmmm", "property": "relaxed structure and formation energy", "method": {"name": "r²SCAN", "program": "dft", "known_error": "On alloys and other crystals with few anions or none in our tests, it missed measured formation enthalpies by 0.05 eV per atom and volumes by 1.5% on average. Its competing phases and elements may have used any of our builds. Put on one zero, their energies agreed within 0.13 meV per atom in nine of ten, but about one magnetic run in fifty ended in another state."}, "notes": ["A learned potential took the relaxation's first steps, and DFT finished it. No distortion of lower symmetry was looked for, except any that an order of spins or orbitals brings, so the crystal may be unstable against one.", "The values with spin–orbit coupling rest on a further run, with no atom moved. All the others leave it out.", "The hull is built from a list of measured and predicted phases of these elements, in the same method. Most of those were relaxed by a learned potential and then loosely by DFT, which in a few left the potential's cell as it was.", "In our tests the cohesive energies of 22 transition metals missed by 0.4 eV per atom on average, and a compound carries its elements' errors in proportion.", "The states at the Fermi level are averaged over about 0.1 eV.", "A label such as Ir1 counts that element's sites, in the structure's order.", "The formation energy is relative to hcp Hf, ω-Zr (lower in r²SCAN than its usual form) and fcc Ir.", "Our list of phases has no other structure of this formula, so none was compared."], "values": {"formation_energy_eV_per_atom": -0.931, "energy_above_hull_meV_per_atom": 110, "cohesive_energy_eV_per_atom": 7.56, "band_gap_eV": 0.0, "states_at_fermi_level_per_eV_per_atom": 0.64, "unenhanced_sommerfeld_coefficient_mJ_per_K2_per_mol_of_atoms": 1.52, "density_g_per_cm3": 16.15, "volume_Å3_per_atom": 17.56, "magnetic_order": "none", "formation_energy_with_spin_orbit_eV_per_atom": -0.928, "band_gap_with_spin_orbit_eV": 0.0, "states_at_fermi_level_with_spin_orbit_per_eV_per_atom": 0.66, "dimensions_of_bonding": 3, "is_polar": false, "nearest_neighbours_Å": {"Hf–Ir": 2.78, "Zr–Ir": 2.82}, "neighbours": {"Hf": "8 Ir (2 at 2.78, 4 at 2.82 and 2 at 2.83 Å), 4 Hf (2 at 3.07 and 2 at 3.44 Å) and 2 Zr at 3.35 Å", "Zr": "8 Ir (4 at 2.82 and 4 at 2.99 Å), 2 Zr at 3.07 Å and 4 Hf at 3.35 Å", "Ir1": "4 Zr at 2.82 Å, 4 Hf at 2.83 Å and 2 Ir at 3.07 Å", "Ir2": "6 Hf (2 at 2.78 and 4 at 2.82 Å), 2 Zr at 2.99 Å and 4 Ir (2 at 3.07 and 2 at 3.18 Å)"}, "lowest_mixture_of_other_formulas": [{"formula": "HfZrIr2", "space_group": "Cmcm", "share_of_atoms": 0.667, "formation_energy_eV_per_atom": -1.036, "structure_is_from": "OQMD"}, {"formula": "HfIr", "space_group": "Cmcm", "share_of_atoms": 0.333, "formation_energy_eV_per_atom": -1.053, "structure_is_by_analogy": true}], "energy_above_that_mixture_meV_per_atom": 110}, "structure": {"cell": {"a": 4.727, "b": 14.532, "c": 3.067}, "sites": [["Hf", "4i", 0, 0.3362, 0], ["Zr", "2a", 0, 0, 0], ["Ir", "2c", 0.5, 0, 0.5], ["Ir", "4j", 0, 0.1769, 0.5]], "relaxed_in": "r²SCAN", "before_relaxation": {"source": "a calculated one from the Alexandria database", "space_group": "Cmmm", "cell": {"a": 4.776, "b": 14.59, "c": 3.063}, "sites": [["Hf", "4i", 0, 0.3363, 0], ["Zr", "2a", 0, 0, 0], ["Ir", "2c", 0.5, 0, 0.5], ["Ir", "4j", 0, 0.1767, 0.5]]}}, "notes_on_the_results": {"notes": ["No lower state came from starting with parallel or opposed spins."]}, "run_times": {"relaxation_and_ground_state": ["The learned potential PET-MAD, first guess at the structure, which DFT may not use (6 atoms): 9 s on 4 vCPUs (Intel Xeon).", "r²SCAN single point, 10 runs: from 11 s (6 atoms, 336 k-points, light settings) to 50 s (12 atoms, 160 k-points, spin-polarised, light settings) on 4 vCPUs (Intel Xeon), summing to 4.0 min.", "r²SCAN single point, 2 runs (12 atoms, spin-polarised, light settings): 17 s (168 k-points) and 23 s (192 k-points) on 16 vCPUs (Intel Xeon).", "r²SCAN relaxation (6 atoms, 360 k-points, 5 steps): 29 s on 4 vCPUs (Intel Xeon).", "r²SCAN single point with band energies (6 atoms, 432 k-points, bands at 358 k-points): 9 s on 16 vCPUs (AMD EPYC).", "r²SCAN single point with density of states (6 atoms, 200 k-points, 1,600-point k-mesh for the density of states): 23 s on 4 vCPUs (Intel Xeon).", "r²SCAN+SOC single point with density of states (6 atoms, 200 k-points, 1,600-point k-mesh for the density of states): 37 s on 16 vCPUs (Intel Xeon).", "Together these used 43 vCPU-minutes."]}}